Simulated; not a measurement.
{"formula": "YAlCO", "space_group": "P6_3mc", "property": "band gap under pressure", "method": {"name": "r²SCAN, from cells of slightly less and more volume with the shape and atoms relaxed, at 0 K", "program": "dft", "known_error": "In our tests of r²SCAN on nine mostly stiff crystals without moments, the gap's dE/d ln V was on average 1.0 eV from the measured one and its dE/dP 7 meV per GPa, though a soft crystal's error per GPa can be many times that."}, "notes": ["The remaining notes are on the crystal's structure and ground state.", "The gap in r²SCAN is typically 20 to 30% too narrow, by our tests."], "caution": "Some of these results are doubtful; see the notes after them.", "values": {"gap_slope_with_pressure_meV_per_GPa": 0.2, "gap_slope_with_log_volume_eV": -0.04, "least_direct_gap_slope_with_log_volume_eV": -0.32, "hydrostatic_bulk_modulus_GPa": 163}, "structure": {"cell": {"a": 3.44, "c": 10.445}, "sites": [["Y", "2b", "1/3", "2/3", 0], ["Al", "2a", 0, 0, 0.2208], ["C", "2b", "1/3", "2/3", 0.65], ["O", "2a", 0, 0, 0.3929]], "relaxed_in": "r²SCAN", "starting_structure": "a calculated one, made by putting other elements into a structure from the Materials Project or the Crystallography Open Database and relaxing it with the learned potential PET-OMat"}, "ground_state": {"method": "r²SCAN", "program": "dft", "energy_above_hull_meV_per_atom": 23, "band_gap_eV": 1.67, "magnetic_order": "none"}, "notes_on_the_results": {"notes": ["With 2% less and more volume (steps of 0.02 in ln V), and the shape and atoms relaxed, the pressure changes by +3.39 and −3.13 GPa, which is a bulk modulus of 163 GPa. Each 1% of volume changes a by 0.34% and c by 0.31%.", "The r²SCAN gap changes by +1 meV when squeezed and by −1 meV when stretched, so dE/d ln V is −0.04 eV and dE/dP is 0.2 meV per GPa.", "The least direct gap changes by +6 meV when squeezed and by −7 meV when stretched, so its dE/d ln V is −0.32 eV and its dE/dP is 1.9 meV per GPa.", "A slope of under 1 eV in the volume is within the method's error, so even its sign is unsure."]}, "run_times": {"this_property": ["r²SCAN relaxation in a fixed cell, 3 runs (8 atoms, 484 k-points): from 16 s (3 steps) to 25 s (5 steps) on 4 vCPUs (AMD EPYC), summing to 64 s.", "r²SCAN relaxation in a fixed cell, 2 runs (8 atoms, 484 k-points, 2 steps): 11 to 13 s each on 4 vCPUs (AMD EPYC).", "r²SCAN single point with band energies, 3 runs (8 atoms, 147 k-points, bands at 46 k-points): 7 to 8 s each on 4 vCPUs (AMD EPYC), summing to 22 s.", "Together these used 7.3 vCPU-minutes."]}}